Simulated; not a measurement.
{"formula": "Ca3PdAl3Si2", "space_group": "P-62m", "property": "electric field gradients and quadrupole couplings", "method": {"name": "r²SCAN", "program": "our DFT code", "known_error": "In our tests on 74 crystals, 83 quadrupole couplings of various elements lay typically 10% from the measured ones, and within 25% four times in five, though small ones can be far off."}, "notes": ["The gradients are for atoms at rest. Vzz is the tensor's principal value of largest size. A coupling is the size of eQVzz/h, for the isotope's tabulated quadrupole moment Q (Stone, IAEA, INDC(NDS)-0833, 2021).", "The gradient at Pd is what is left of large parts that cancel. In our repeats of gradients over 0.3 × 10²¹ V/m² that passed our other checks, our DFT code's and VASP's sizes differed by over a quarter at 3 of 36 sites of Pd and 12 of 55 of Pt."], "caution": "Some of these results are doubtful; see the notes after them.", "structure": {"cell": {"a": 6.881, "c": 4.4}, "sites": [["Ca", "3f", 0.4248, 0, 0], ["Pd", "1a", 0, 0, 0], ["Al", "3g", 0.7645, 0, 0.5], ["Si", "2d", "1/3", "2/3", 0.5]], "relaxed_in": "r²SCAN", "starting_structure": "a calculated one from the Open Quantum Materials Database"}, "values": {"sites": {"Ca": {"Vzz_1e21_V_per_m2": -0.46, "asymmetry": 0.46, "isotope": "43Ca", "quadrupole_coupling_size_MHz": 0.449, "highest_NQR_line_MHz": 0.094}, "Pd": {"Vzz_1e21_V_per_m2": 0.57, "asymmetry": 0.0, "isotope": "105Pd", "quadrupole_coupling_size_MHz": 9.03, "highest_NQR_line_MHz": 2.71}, "Al": {"Vzz_1e21_V_per_m2": -1.68, "asymmetry": 0.32, "Vzz_axis": "along c", "isotope": "27Al", "quadrupole_coupling_size_MHz": 5.96, "highest_NQR_line_MHz": 1.75}, "Si": {"Vzz_1e21_V_per_m2": -5.09, "asymmetry": 0.0}}}, "ground_state": {"method": "r²SCAN", "program": "our DFT code", "energy_above_hull_meV_per_atom": 12, "magnetic_order": "none"}, "notes_on_the_results": {"notes": ["By Löwdin's projections, Al's p orbital along the axis of Vzz holds 0.92 electrons, and the two across it 0.68 each on average. These counts move charge from anions to cations, so they compare only between sites with like neighbours, and to about 0.03 electron. In our tests such counts followed large changes of a gradient, but not always those of about 10%.", "At Ca, Pd and Si, a coarser mesh of k-points may change the gradient by up to a quarter, or by 0.04 × 10²¹ V/m² where it is small."]}, "run_times": {"this_property": ["Our DFT code, r²SCAN single point with electric field gradients (9 atoms, 2,736 k-points): 12 s on 16 vCPUs (AMD EPYC).", "Our DFT code, r²SCAN single point with electric field gradients (9 atoms, 1,500 k-points): 22 s on 4 vCPUs (AMD EPYC).", "Our DFT code, r²SCAN single point (9 atoms, 539 k-points): 17 s on 4 vCPUs (AMD EPYC).", "Together these used 5.8 vCPU-minutes."]}}